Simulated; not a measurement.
{"material": "Si₀.₇₅Ge₀.₁₅₆₂₅Sn₀.₀₉₃₇₅/Si on Si(001)", "family": "junctions of silicon, germanium and tin", "design": {"substrate": "Si", "face": "001", "first": "Si0.75Ge0.15625Sn0.09375", "second": "Si"}, "junction": "Si₀.₇₅Ge₀.₁₅₆₂₅Sn₀.₀₉₃₇₅/Si on Si(001)", "substrate": "Si", "face": "001", "method": "VASP. Each layer is strained to the substrate's lattice and relaxed in r²SCAN+rVV10. Its band edges are HSE06's, plus the shift that spin–orbit coupling gives the valence edge in r²SCAN. A superlattice of the two, relaxed in r²SCAN, lines them up. An alloy's conduction edge is the centre of its lowest unfolded valley. Its valence edge comes from the centre of its cell's three top levels, split again by the standard three-band formula, with its parents' calculated splitting under this strain and the cell's own strength of spin–orbit coupling.", "check_against_measurements": {"summary": "Against 19 measured junctions on (001), the barrier for holes missed by 0.10 eV on average, which passed narrowly. Most were measured by only one laboratory each, 17 have pure silicon as one side, and only three differ in tin, by up to 10%. The four barriers for electrons all join silicon to alloys with at most 35% germanium, so those in germanium-rich or tin alloys are unchecked, as are junctions of germanium with its tin alloys, the (110) face and the gaps.", "properties": {"barrier for holes": {"bar": "met", "least_change_taken_as_resolved": "0.2 eV"}, "barrier for electrons": {"bar": "missed, with only four measured junctions against the six needed, though those were 0.05 eV off on average", "least_change_taken_as_resolved": "0.2 eV"}}}, "limits": "The atoms are at rest and the interfaces abrupt. Each layer is taken as coherent and uniform, whether or not it could be grown so. This method's gaps are mostly too small, by up to about 0.3 eV in cubic III–V compounds, 0.5 in cubic II–VI ones and 0.9 in ZnO, so it can close a narrow gap that is really open. Against the centre of the top levels in cells of 256 atoms, in r²SCAN without spin–orbit coupling, an alloy's valence edge was mostly within 0.04 eV, but up to 0.12 too low in alloys of very unlike anions, whose highest, partly localised level lay up to 0.18 above it. The small cell also mixes the valleys, so the conduction edge can lie 0.3 eV above the cell's lowest level, and is then uncertain by about 0.1.", "definition": "A barrier is the step in energy that a carrier meets in passing from the first layer into the second, as the mean of the superlattice's two interfaces. For electrons it is the second layer's conduction edge less the first's, and for holes the first layer's valence edge less the second's.", "barriers_eV": {"HSE06": {"electrons": -0.017, "holes": 0.491}, "HSE06 with spin–orbit coupling": {"electrons": -0.017, "holes": 0.543}}, "alignment_as_calculated": "of type II, with electrons in the second layer and holes in the first, whose edges lie 0.58 eV apart, though its smaller barrier is near enough to zero for the method's error to change the type", "first_layer": {"material": "Si0.75Ge0.15625Sn0.09375", "cell": "one special quasirandom structure of 32 atoms", "unstrained_a_by_Vegards_law_A": 5.569, "mean_strain_in_plane_percent": -2.46, "strain_along_growth_axis_percent": 1.67, "mean_tensile_stress_in_plane_GPa": -4.1, "mean_bond_lengths_A": {"Ge–Ge": 2.431, "Ge–Sn": 2.548, "Si–Ge": 2.383, "Si–Si": 2.346, "Si–Sn": 2.506, "Sn–Sn": 2.676}, "band_gap_eV": {"HSE06": 0.664, "HSE06 with spin–orbit coupling": 0.597}, "HSE06_valleys_above_conduction_edge_eV": {"Δ": [0.01, 0.0, 0.3], "X": [0.12, 0.1, 0.35], "L": [0.87, 0.83, 0.87, 0.88], "Γ": [2.0]}, "splitting_of_top_two_valence_bands_from_its_parents_under_this_strain_eV": 0.105, "small_cells_own_highest_level_above_the_valence_edge_eV": 0.074, "structure_before_relaxing": {"cell_A": [[7.682, 0.0, 0.0], [0.0, 7.682, 0.0], [0.0, 0.0, 11.402]], "symbols": ["Ge", "Si", "Si", "Si", "Si", "Si", "Si", "Ge", "Si", "Ge", "Si", "Si", "Si", "Ge", "Ge", "Si", "Si", "Si", "Si", "Si", "Si", "Si", "Si", "Si", "Si", "Sn", "Sn", "Si", "Si", "Si", "Si", "Sn"], "positions_A": [[0.0, 0.0, 0.713], [1.92, 0.0, 2.138], [1.92, 1.92, 3.563], [0.0, 1.92, 4.988], [0.0, 0.0, 6.414], [1.92, 0.0, 7.839], [1.92, 1.92, 9.264], [0.0, 1.92, 10.689], [0.0, 3.841, 0.713], [1.92, 3.841, 2.138], [1.92, 5.762, 3.563], [0.0, 5.762, 4.988], [0.0, 3.841, 6.414], [1.92, 3.841, 7.839], [1.92, 5.762, 9.264], [0.0, 5.762, 10.689], [3.841, 0.0, 0.713], [5.762, 0.0, 2.138], [5.762, 1.92, 3.563], [3.841, 1.92, 4.988], [3.841, 0.0, 6.414], [5.762, 0.0, 7.839], [5.762, 1.92, 9.264], [3.841, 1.92, 10.689], [3.841, 3.841, 0.713], [5.762, 3.841, 2.138], [5.762, 5.762, 3.563], [3.841, 5.762, 4.988], [3.841, 3.841, 6.414], [5.762, 3.841, 7.839], [5.762, 5.762, 9.264], [3.841, 5.762, 10.689]]}, "structure_after_relaxing": {"cell_A": [[7.682, 0.0, 0.0], [0.0, 7.682, 0.0], [0.0, 0.0, 11.324]], "symbols": ["Ge", "Si", "Si", "Si", "Si", "Si", "Si", "Ge", "Si", "Ge", "Si", "Si", "Si", "Ge", "Ge", "Si", "Si", "Si", "Si", "Si", "Si", "Si", "Si", "Si", "Si", "Sn", "Sn", "Si", "Si", "Si", "Si", "Sn"], "positions_A": [[0.012, 0.002, 0.713], [1.923, 0.018, 2.189], [1.899, 1.901, 3.59], [0.009, 1.896, 4.978], [0.028, 0.038, 6.393], [1.911, 0.06, 7.747], [1.951, 1.869, 9.172], [0.032, 1.92, 10.537], [0.111, 3.86, 0.567], [1.889, 3.828, 2.16], [1.925, 5.783, 3.581], [0.125, 5.775, 5.084], [-0.003, 3.796, 6.355], [1.917, 3.774, 7.762], [1.826, 5.808, 9.083], [-0.005, 5.776, 10.565], [3.823, 0.141, 0.808], [5.755, 0.137, 2.095], [5.776, 1.822, 3.663], [3.829, 1.9, 4.977], [3.817, 0.018, 6.41], [5.778, 0.014, 7.754], [5.737, 1.917, 9.171], [3.81, 1.883, 10.57], [3.711, 3.703, 0.66], [5.779, 3.719, 2.04], [5.753, 5.861, 3.643], [3.712, 5.772, 5.089], [3.85, 3.816, 6.37], [5.775, 3.821, 7.749], [5.869, 5.759, 9.087], [3.86, 5.798, 10.618]]}}, "second_layer": {"material": "Si", "cell": "four atoms", "unstrained_a_by_Vegards_law_A": 5.432, "mean_strain_in_plane_percent": 0.0, "strain_along_growth_axis_percent": 0.0, "mean_tensile_stress_in_plane_GPa": 0.0, "mean_bond_lengths_A": {"Si–Si": 2.352}, "band_gap_eV": {"HSE06": 1.138, "HSE06 with spin–orbit coupling": 1.123}, "HSE06_valleys_above_conduction_edge_eV": {"Δ": [-0.0, -0.0, 0.0], "X": [0.15, 0.15, 0.15], "L": [1.1, 1.1, 1.1, 1.1], "Γ": [2.18]}, "r2SCAN_splitting_of_top_two_valence_bands_eV": 0.0, "structure_before_relaxing": {"cell_A": [[3.841, 0.0, 0.0], [0.0, 3.841, 0.0], [0.0, 0.0, 5.432]], "symbols": ["Si", "Si", "Si", "Si"], "positions_A": [[0.0, 0.0, 0.679], [1.92, 0.0, 2.037], [1.92, 1.92, 3.395], [0.0, 1.92, 4.753]]}, "structure_after_relaxing": {"cell_A": [[3.841, 0.0, 0.0], [0.0, 3.841, 0.0], [0.0, 0.0, 5.432]], "symbols": ["Si", "Si", "Si", "Si"], "positions_A": [[0.0, 0.0, 0.679], [1.92, 0.0, 2.037], [1.92, 1.92, 3.395], [0.0, 1.92, 4.753]]}}, "superlattice_before_relaxing": {"cell_A": [[7.682, 0.0, 0.0], [0.0, 7.682, 0.0], [0.0, 0.0, 33.282]], "symbols": ["Ge", "Si", "Si", "Si", "Si", "Si", "Si", "Ge", "Si", "Ge", "Si", "Si", "Si", "Ge", "Ge", "Si", "Si", "Si", "Si", "Si", "Si", "Si", "Si", "Si", "Si", "Sn", "Sn", "Si", "Si", "Si", "Si", "Sn", "Ge", "Si", "Si", "Si", "Si", "Ge", "Si", "Si", "Si", "Si", "Si", "Si", "Si", "Sn", "Sn", "Si", "Si", "Si", "Si", "Si", "Si", "Si", "Si", "Si", "Si", "Si", "Si", "Si", "Si", "Si", "Si", "Si", "Si", "Si", "Si", "Si", "Si", "Si", "Si", "Si", "Si", "Si", "Si", "Si", "Si", "Si", "Si", "Si", "Si", "Si", "Si", "Si", "Si", "Si", "Si", "Si", "Si", "Si", "Si", "Si", "Si", "Si", "Si", "Si"], "positions_A": [[0.012, 0.002, 0.713], [1.923, 0.018, 2.189], [1.899, 1.901, 3.59], [0.009, 1.896, 4.978], [0.028, 0.038, 6.393], [1.911, 0.06, 7.747], [1.951, 1.869, 9.172], [0.032, 1.92, 10.537], [0.111, 3.86, 0.567], [1.889, 3.828, 2.16], [1.925, 5.783, 3.581], [0.125, 5.775, 5.084], [7.679, 3.796, 6.355], [1.917, 3.774, 7.762], [1.826, 5.808, 9.083], [7.677, 5.776, 10.565], [3.823, 0.141, 0.808], [5.755, 0.137, 2.095], [5.776, 1.822, 3.663], [3.829, 1.9, 4.977], [3.817, 0.018, 6.41], [5.778, 0.014, 7.754], [5.737, 1.917, 9.171], [3.81, 1.883, 10.57], [3.711, 3.703, 0.66], [5.779, 3.719, 2.04], [5.753, 5.861, 3.643], [3.712, 5.772, 5.089], [3.85, 3.816, 6.37], [5.775, 3.821, 7.749], [5.869, 5.759, 9.087], [3.86, 5.798, 10.618], [0.012, 0.002, 12.037], [1.923, 0.018, 13.513], [1.899, 1.901, 14.914], [0.009, 1.896, 16.301], [0.111, 3.86, 11.89], [1.889, 3.828, 13.483], [1.925, 5.783, 14.905], [0.125, 5.775, 16.408], [3.823, 0.141, 12.132], [5.755, 0.137, 13.419], [5.776, 1.822, 14.986], [3.829, 1.9, 16.3], [3.711, 3.703, 11.983], [5.779, 3.719, 13.364], [5.753, 5.861, 14.967], [3.712, 5.772, 16.413], [0.0, 0.0, 17.664], [1.92, 0.0, 19.022], [1.92, 1.92, 20.381], [0.0, 1.92, 21.738], [0.0, 0.0, 23.096], [1.92, 0.0, 24.454], [1.92, 1.92, 25.812], [0.0, 1.92, 27.17], [0.0, 0.0, 28.529], [1.92, 0.0, 29.886], [1.92, 1.92, 31.244], [0.0, 1.92, 32.602], [0.0, 3.841, 17.664], [1.92, 3.841, 19.022], [1.92, 5.762, 20.381], [0.0, 5.762, 21.738], [0.0, 3.841, 23.096], [1.92, 3.841, 24.454], [1.92, 5.762, 25.812], [0.0, 5.762, 27.17], [0.0, 3.841, 28.529], [1.92, 3.841, 29.886], [1.92, 5.762, 31.244], [0.0, 5.762, 32.602], [3.841, 0.0, 17.664], [5.762, 0.0, 19.022], [5.762, 1.92, 20.381], [3.841, 1.92, 21.738], [3.841, 0.0, 23.096], [5.762, 0.0, 24.454], [5.762, 1.92, 25.812], [3.841, 1.92, 27.17], [3.841, 0.0, 28.529], [5.762, 0.0, 29.886], [5.762, 1.92, 31.244], [3.841, 1.92, 32.602], [3.841, 3.841, 17.664], [5.762, 3.841, 19.022], [5.762, 5.762, 20.381], [3.841, 5.762, 21.738], [3.841, 3.841, 23.096], [5.762, 3.841, 24.454], [5.762, 5.762, 25.812], [3.841, 5.762, 27.17], [3.841, 3.841, 28.529], [5.762, 3.841, 29.886], [5.762, 5.762, 31.244], [3.841, 5.762, 32.602]]}, "superlattice_after_relaxing": {"cell_A": [[7.682, 0.0, 0.0], [0.0, 7.682, 0.0], [0.0, 0.0, 33.282]], "symbols": ["Ge", "Si", "Si", "Si", "Si", "Si", "Si", "Ge", "Si", "Ge", "Si", "Si", "Si", "Ge", "Ge", "Si", "Si", "Si", "Si", "Si", "Si", "Si", "Si", "Si", "Si", "Sn", "Sn", "Si", "Si", "Si", "Si", "Sn", "Ge", "Si", "Si", "Si", "Si", "Ge", "Si", "Si", "Si", "Si", "Si", "Si", "Si", "Sn", "Sn", "Si", "Si", "Si", "Si", "Si", "Si", "Si", "Si", "Si", "Si", "Si", "Si", "Si", "Si", "Si", "Si", "Si", "Si", "Si", "Si", "Si", "Si", "Si", "Si", "Si", "Si", "Si", "Si", "Si", "Si", "Si", "Si", "Si", "Si", "Si", "Si", "Si", "Si", "Si", "Si", "Si", "Si", "Si", "Si", "Si", "Si", "Si", "Si", "Si"], "positions_A": [[0.035, 0.03, 0.753], [1.951, 0.001, 2.202], [1.938, 1.902, 3.576], [0.007, 1.894, 4.926], [0.028, 0.052, 6.376], [1.909, 0.064, 7.737], [1.95, 1.869, 9.165], [0.028, 1.92, 10.525], [0.135, 3.835, 0.613], [1.928, 3.848, 2.171], [1.926, 5.784, 3.604], [0.129, 5.775, 5.096], [7.678, 3.782, 6.336], [1.915, 3.769, 7.749], [1.824, 5.807, 9.071], [7.673, 5.776, 10.553], [3.809, 0.025, 0.747], [5.735, 0.109, 2.07], [5.748, 1.814, 3.623], [3.838, 1.897, 4.984], [3.822, 0.016, 6.411], [5.783, 0.018, 7.745], [5.737, 1.917, 9.16], [3.813, 1.883, 10.556], [3.713, 3.838, 0.61], [5.763, 3.737, 2.028], [5.765, 5.861, 3.652], [3.721, 5.771, 5.093], [3.856, 3.816, 6.369], [5.78, 3.817, 7.738], [5.873, 5.759, 9.07], [3.864, 5.796, 10.607], [0.003, 0.001, 12.023], [1.919, 0.02, 13.485], [1.885, 1.897, 14.889], [0.024, 1.889, 16.323], [0.102, 3.859, 11.875], [1.884, 3.824, 13.458], [1.924, 5.783, 14.863], [0.135, 5.775, 16.366], [3.828, 0.145, 12.119], [5.754, 0.142, 13.418], [5.785, 1.821, 14.999], [3.808, 1.896, 16.27], [3.716, 3.699, 11.973], [5.78, 3.712, 13.363], [5.741, 5.86, 14.958], [3.688, 5.768, 16.387], [0.046, 0.002, 17.717], [1.921, 0.023, 19.107], [1.916, 1.928, 20.451], [-0.021, 1.922, 21.762], [-0.008, -0.006, 23.106], [1.917, 0.0, 24.463], [1.918, 1.922, 25.826], [-0.006, 1.928, 27.183], [-0.018, -0.002, 28.524], [1.921, -0.007, 29.833], [1.926, 1.895, 31.179], [0.056, 1.924, 32.571], [0.025, 3.824, 17.669], [1.918, 3.809, 19.06], [1.923, 5.747, 20.402], [-0.009, 5.756, 21.742], [-0.01, 3.844, 23.111], [1.918, 3.841, 24.464], [1.919, 5.762, 25.824], [-0.009, 5.758, 27.177], [-0.006, 3.848, 28.549], [1.926, 3.857, 29.89], [1.925, 5.799, 31.23], [0.028, 5.779, 32.61], [3.786, 0.019, 17.699], [5.753, -0.008, 19.009], [5.759, 1.919, 20.37], [3.856, 1.923, 21.762], [3.845, -0.004, 23.11], [5.761, -0.003, 24.47], [5.763, 1.925, 25.82], [3.846, 1.927, 27.178], [3.859, -0.0, 28.522], [5.762, 0.005, 29.913], [5.758, 1.924, 31.285], [3.786, 1.9, 32.593], [3.807, 3.808, 17.664], [5.756, 3.84, 18.998], [5.753, 5.756, 20.374], [3.844, 5.755, 21.752], [3.847, 3.841, 23.115], [5.761, 3.844, 24.469], [5.762, 5.758, 25.819], [3.849, 5.761, 27.173], [3.847, 3.848, 28.539], [5.756, 3.846, 29.92], [5.759, 5.77, 31.285], [3.816, 5.801, 32.627]]}, "run_times": ["r²SCAN+rVV10 relaxation of a strained layer in VASP, 2 runs (4 to 32 atoms): 43 to 1,445 s each on 16 vCPUs (AMD EPYC).", "r²SCAN and HSE06 levels of a strained layer in VASP, 2 runs (4 to 32 atoms): 32 to 834 s each on 16 vCPUs (AMD EPYC, Intel Xeon).", "r²SCAN levels of a strained layer, without and with spin–orbit coupling, in VASP, 2 runs (4 to 32 atoms): 29 to 458 s each on 16 vCPUs (AMD EPYC, Intel Xeon).", "r²SCAN relaxation of the superlattice in VASP (96 atoms): 542 s on 60 vCPUs (Intel Xeon)."]}